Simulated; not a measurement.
{"formula": "MnRhTiS4", "space_group": "Cm", "property": "magnetic ground state among collinear orders", "method": {"name": "r²SCAN", "program": "dft", "known_error": "On metals of V to Ni other than oxides and halides in our tests, it told rightly whether a magnet has a net moment or is an antiferromagnet in 82 of 96, made strong magnets' net moments 14% too large on average, and gave moments to 13 of 22 that have no magnetic order. Its competing phases and elements may have used one too. Put on one zero, their energies agreed within 0.13 meV per atom in nine of ten, but about one magnetic run in fifty ended in another state."}, "notes": ["The moments are spins alone, and a site's is that within a sphere whose radius is about 0.4 of its atom's shortest bond.", "Moments that are too large can reverse the polarisation's sign, as they do in iron.", "In our tests r²SCAN made most magnetic metals' net moments too large, a few by over half. A weak moment can be several times too large, and even a large one may not be real.", "Without a U, r²SCAN can turn an insulating sulfide or selenide with moments into a metal, as r²SCAN did GaV₄S₈ in our tests, though most such metals had no gap in HSE06 either."], "caution": "Some of these results are doubtful; see the notes after them.", "structure": {"cell": {"a": 12.959, "b": 3.466, "c": 5.922, "beta": 115}, "sites": [["Mn", "2a", 0, 0, 0], ["Rh", "2a", 0.2566, 0, 0.2907], ["Ti", "2a", 0.7417, 0, 0.6902], ["S", "2a", 0.1157, 0, 0.4576], ["S", "2a", 0.3565, 0, 0.0141], ["S", "2a", 0.6401, 0, 0.9884], ["S", "2a", 0.8785, 0, 0.5364]], "relaxed_in": "r²SCAN", "starting_structure": "a calculated one from the Open Quantum Materials Database"}, "values": {"magnetic_order": "ferrimagnetic", "kind_of_order_is_decided_in_this_method": true, "net_moment_μB_per_formula_unit": 4.0, "magnetisation_T": 0.39, "site_moments_μB": {"Mn": 4.08, "Rh": -0.25, "Ti": -0.09}, "spin_polarisation_at_fermi_level_percent": -92, "list_of_orders": [{"order": "parallel spins on Mn with Rh opposed", "energy_meV_per_magnetic_atom": 0}, {"order": "spins opposed in none of the Mn–Mn pairs at 3.47 Å, half at 5.92 Å and half at 6.71 Å", "energy_meV_per_magnetic_atom": 15.0}, {"order": "spins opposed in none of the Mn–Mn pairs at 3.47 Å, all at 5.92 Å and all at 6.71 Å", "energy_meV_per_magnetic_atom": 30}, {"order": "spins opposed in all of the Mn–Mn pairs at 3.47 Å, all at 5.92 Å and half at 6.71 Å", "energy_meV_per_magnetic_atom": 36}]}, "ground_state": {"method": "r²SCAN", "program": "dft", "energy_above_hull_meV_per_atom": 57}, "notes_on_the_results": {"notes": ["By their coarse meshes of k-points, the list's energies can be several meV off.", "The polarisation is averaged over about 0.1 eV, and is negative since it favours the minority spin.", "This is the lowest state found from eight collinear starts. The list's distances and energies, per Mn, are from rougher runs with fewer k-points, on the structure relaxed from parallel spins. With the two compared states relaxed and with the full k-points, the best other state of short period whose large spins aren't parallel lies 27 meV per Mn higher. An order that turns over less often, as with two layers up and two down, lies closer to parallel spins, at +11.7 meV per Mn with the full k-points, but isn't counted as the best other state. The list leaves out further states, from +42 up.", "The majority spin has a gap of 0.57 eV, with the Fermi level within 0.05 eV of its upper edge."]}}